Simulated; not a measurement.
{"molecule": "(CF3CO)2O", "what": "The cross section and rate for the ionisation of trifluoroacetic anhydride by electrons, with its polarisability, in the gas", "formula": "C4F6O3", "smiles": "FC(F)(F)C(=O)OC(=O)C(F)(F)F", "about": "Each species is calculated as one molecule in vacuum, in its lowest form found. Molecules are chosen to fill series, and some have never been made.", "series": ["The ions of perfluorinated carbonyl compounds, in the gas"], "method": {"structure": "The lowest form found of the neutral, a singlet, from starts that the learned potential OrbMol-v2 proposed. It was relaxed in ωB97X-D3(BJ), in PySCF.", "cross_section": "The binary-encounter-Bethe (BEB) model of Kim and Rudd (Phys. Rev. A 50, 3954), a formula with no fitted constant, on the binding and kinetic energies of Hartree–Fock orbitals from PySCF 2.15.1. Those are in def2-TZVP. The level with the largest share (99%) of the orbital that ωB97X-D3(BJ)'s ion lacks is moved to ωB97M-V's vertical ionisation energy, as is any that lies above that, and the others keep Hartree–Fock's energies, which are often too deep. The rates depend strongly on those levels, so they're rougher than the peak. It's the total over all the ions that a collision gives, but leaves out excitation followed by autoionisation. Orbitals of like energies are listed together.", "on_G₀W₀'s_levels": "The same sum, on ωB97X-D3(BJ)'s orbitals in that basis, with their binding energies from PySCF's G₀W₀ (density-fitted, by analytic continuation), and with no level moved. Each estimates a band of the photoelectron spectrum, without spin–orbit coupling, though beyond about 20 eV a real band often breaks up into satellites. Levels that DFT puts deeper than 40 eV only keep DFT's energies, and are marked so. A level's make-up is Löwdin's, in the free atoms' orbitals.", "dipole_and_polarisability": "ωB97M-V without its VV10 term, in PySCF, with all electrons in x2c-TZVPPall and diffuse functions. The polarisability is the electronic part alone, from the dipole in small static fields."}, "checks_against_measurements": ["On 13 measured peak cross sections of main-group molecules (etchants, CO2 and halides of Si, Ga, Ge and Sn), BEB on Hartree–Fock's levels is off by a mean of 1.54 Å² (20.6%), and it misses the limits that were set beforehand (20% in values, 50% in their differences, and 85% of those with the right sign). Its mean signed error is -9.8%, and its largest is 3.71 Å². Its differences between related molecules are 38% off, and 10 of the 11 that are clearly not zero have the right sign. On those 13, BEB on G₀W₀'s levels is off by 22.7%, and misses the limits too. On 7 more (alcohols, oxides of nitrogen and C2H2), which are too few to judge, the two are off by 12.5% and 20.6%, or 16.1% and 19.5% with a rough value for SiMe4.", "The rates, and the cross sections away from the peak, aren't checked.", "On 240 measured photoelectron bands up to 20 eV, of 50 small closed-shell molecules with no metal (matched in order), G₀W₀ is off by a mean of 0.24 eV (1.6%) and at most 1.0 eV, which passes the limit of 3% that was set beforehand. On 58 measured first bands of closed shells, many with heavy atoms, G₀W₀ is off by a mean of 0.15 eV (1.3%) and at most 0.5 eV, which passes the limit of 3% that was set beforehand. Radicals' aren't checked.", "On 16 measured polarisabilities (of hydrides, halides, three metallocenes and OsO4), ωB97M-V is off by a mean of 0.31 Å³ (3.6%), which passes the limit of 6% that was set beforehand, as do its trends. Its mean signed error is -2.2%, and its largest is 0.93 Å³. Its differences between related molecules are 11% off, and 23 of the 23 that are clearly not zero have the right sign."], "vertical_ionisation_energy_eV": {"ωB97M-V": 11.95, "PBE0-D3(BJ)": 11.56, "r²SCAN-D4": 11.1, "B2GP-PLYP-D3(BJ)": 11.94}, "Hartree–Fock_orbitals_[binding_eV,kinetic_eV,electrons]": [[13.9, 71.9, 2, "moved to the ionisation energy"], [15.0, 61.8, 2], [15.1, 68.9, 2], [16.6, 54.3, 2], [17.6, 72.8, 2], [18.0, 72.1, 2], [18.8, 92.5, 6], [19.2, 90.5, 6], [19.7, 72.5, 4], [20.4, 81.2, 8], [20.7, 72.0, 2], [21.7, 69.2, 2], [23.3, 73.0, 4], [23.6, 72.7, 6], [24.8, 63.8, 2], [26.4, 74.2, 2], [28.6, 69.7, 2], [29.9, 59.5, 2], [39.4, 77.9, 2], [40.5, 74.8, 2], [42.6, 68.4, 2], [45.6, 104.9, 8], [48.2, 90.9, 4], [313.3, 436.3, 8], [562.1, 794.4, 6], [717.8, 1013.4, 12]], "BEB_cross_section_Å²": {"12 eV": 0.00224, "15 eV": 0.159, "20 eV": 1.0, "30 eV": 4.8, "50 eV": 9.91, "70 eV": 12.3, "100 eV": 13.6, "200 eV": 12.8, "500 eV": 8.63, "1000 eV": 5.54}, "its_peak": {"eV": 121, "Å²": 13.8}, "BEB_rate_coefficient_for_Maxwellian_electrons_m³_per_s": {"kT = 2 eV": {"value": 3.1e-17, "with_the_methods'_highest_and_lowest_ionisation_energies": [3.1e-17, 4.5e-17]}, "kT = 3 eV": {"value": 4.4e-16, "with_the_methods'_highest_and_lowest_ionisation_energies": [4.4e-16, 5.4e-16]}, "kT = 5 eV": {"value": 5.2e-15, "with_the_methods'_highest_and_lowest_ionisation_energies": [5.2e-15, 5.6e-15]}, "kT = 10 eV": {"value": 4.7e-14, "with_the_methods'_highest_and_lowest_ionisation_energies": [4.7e-14, 4.8e-14]}}, "on_G₀W₀'s_levels": {"G₀W₀_levels_[binding_eV,kinetic_eV,electrons,make-up]": [[12.3, 74.3, 2, "75% O 2p"], [13.2, 71.1, 2, "84% O 2p"], [13.7, 66.8, 2, "95% O 2p"], [15.4, 73.8, 2, "49% O 2p, 28% F 2p"], [15.9, 72.8, 2, "45% F 2p, 34% O 2p"], [16.0, 80.1, 2, "62% F 2p"], [16.2, 96.2, 4, "98% F 2p"], [16.8, 90.2, 6, "92% F 2p"], [16.9, 81.8, 2, "75% F 2p"], [17.7, 81.4, 8, "80% F 2p"], [17.8, 84.4, 2, "97% F 2p"], [18.0, 73.3, 2, "62% O 2p"], [18.2, 55.4, 2, "49% O 2p, 28% C 2p"], [19.0, 70.3, 2, "63% O 2p, 25% O 2s"], [20.8, 71.7, 2, "57% F 2p, 24% C 2p"], [21.3, 76.7, 6, "72% F 2p"], [21.4, 65.6, 2, "50% F 2p, 31% C 2p"], [22.3, 64.6, 2, "49% F 2p, 34% C 2p"], [23.8, 78.7, 2, "45% F 2p"], [25.3, 70.6, 2, "30% F 2p, 25% C 2p"], [26.5, 59.4, 2, "30% C 2p, 23% C 2s"], [33.6, 79.3, 2, "62% O 2s, 31% C 2p"], [34.7, 75.9, 2, "54% O 2s"], [36.5, 68.9, 2, "55% O 2s, 24% C 2s"], [39.2, 105.2, 8, "81% F 2s"], [40.6, 89.1, 4, "67% F 2s, 22% C 2s", "DFT's"], [286.5, 435.7, 8, "100% C 1s", "DFT's"], [525.3, 793.7, 6, "100% O 1s", "DFT's"], [675.8, 1012.8, 12, "100% F 1s", "DFT's"]], "BEB_cross_section_Å²": {"15 eV": 0.252, "20 eV": 1.94, "30 eV": 6.78, "50 eV": 12.6, "70 eV": 15.1, "100 eV": 16.4, "200 eV": 15.1, "500 eV": 9.99, "1000 eV": 6.37}, "its_peak": {"eV": 114, "Å²": 16.4}, "BEB_rate_coefficient_for_Maxwellian_electrons_m³_per_s": {"kT = 2 eV": 4.7e-17, "kT = 3 eV": 7.1e-16, "kT = 5 eV": 7.9e-15, "kT = 10 eV": 6.5e-14}, "agreement": "Its first level, at 12.26 eV, is 3% above ωB97M-V's vertical ionisation energy. Its peak is 19% above that on Hartree–Fock's levels, and its rate at kT = 3 eV is 61% above theirs."}, "in_ωB97M-V": {"dipole_moment_D": 1.21, "mean_polarisability_Å³": 9.53}, "atoms_in_ωB97X-D3(BJ)_Å": "F 0.000 0.000 0.000; C -0.184 -0.902 -0.973; F -0.034 -0.292 -2.156; F -1.417 -1.387 -0.888; C 0.848 -2.054 -0.835; O 0.572 -3.200 -0.737; O 2.111 -1.511 -0.899; C 3.204 -2.205 -0.435; O 3.200 -3.110 0.327; C 4.480 -1.564 -1.044; F 5.561 -2.192 -0.597; F 4.554 -0.270 -0.705; F 4.442 -1.655 -2.381", "run_times": ["ωB97X-D3(BJ) relaxations of a neutral species, with its vibrations, and its single points in four functionals and with spin–orbit coupling, and its ions at that structure, its Hartree–Fock orbitals and its dipole in small fields, in PySCF (13 atoms): 1,196 s on 8 vCPUs (AMD EPYC).", "ωB97X-D3(BJ) single points of a neutral and its cation, with the neutral's Hartree–Fock orbitals and G0W0 levels, in PySCF (13 atoms): 217 s on 8 vCPUs (AMD EPYC)."]}